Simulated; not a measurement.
{"formula": "CaAl", "space_group": "Cmcm", "property": "Bader charges", "method": {"name": "r²SCAN, with Bader's analysis of the density", "program": "our DFT code", "known_error": "In our tests on over 100 crystals, our DFT code's and VASP's mean charges of an element differed by 0.01 e in the median, and by about 0.3 e at most, in perchlorates, where our DFT code's match a calculation with all the electrons."}, "notes": ["Sites are numbered by element in the order of the structure's list, and are given only where an element's atoms differ by 0.05 e or more.", "A Bader charge is not an oxidation state: in a salt it's usually smaller, and in an alloy it also counts how the atoms share the space.", "Our own script averages the atoms' charges, and gives any maximum of the density on a bond between two like atoms of a non-metal or metalloid to those atoms.", "Electrons between the atoms, as in an electride, count as an atom's unless the density has a maximum there."], "values": {"mean_charges_e": {"Ca": 1.25, "Al": -1.25}, "charges_of_unlike_sites_e": {"Al1": -1.03, "Al2": -1.47}, "mean_basin_volumes_Å3": {"Ca": 16.3, "Al": 35.2}}, "structure": {"cell": {"a": 9.465, "b": 7.696, "c": 5.66}, "sites": [["Ca", "8g", 0.1813, 0.3472, 0.25], ["Al", "4a", 0, 0, 0], ["Al", "4c", 0, 0.701, 0.25]], "relaxed_in": "r²SCAN", "starting_structure": "a calculated one from the Alexandria database"}, "ground_state": {"method": "r²SCAN", "program": "our DFT code", "energy_above_hull_meV_per_atom": 25, "magnetic_order": "none"}, "notes_on_the_results": {"notes": ["The remaining notes are on the crystal's structure and ground state.", "Another structure of this formula, one built by analogy with a form of EuAl, in space group Pmmn, lies 25 meV per atom below the crystal."]}, "run_times": {"this_property": ["Our DFT code, r²SCAN single point with Bader charges (8 atoms, 448 k-points): 20 s on 4 vCPUs (Intel Xeon)."]}}